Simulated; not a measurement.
{"fragment": "AlCl3", "formula": "AlCl3", "covered_by": "Al*, 24 in the cell, or 17.5 a nm²", "face": "γ-TiAl(110)", "about": "Part of a network of reactions for the thermal atomic layer deposition of TiAl on itself. The slab was cut from the crystal at rev-vdW-DF2's lattice (a = 2.808, c = 4.064 Å), and is 8.4 Å thick, with its lowest 57% of atoms held and Al outermost. Its indices are those of the usual four-atom cell, whose a is √2 times that one. In rev-vdW-DF2 it had the lowest surface energy, by only 1 to 3%, of 8 endings of 5 low-index faces that aren't polar, each in its smallest cell, at chemical potentials midway between those of the film's equilibria with its two neighbouring solids. In rev-vdW-DF2's tests of this slab with Cl, CO and an adatom, a finer k-mesh than the energies' moved an energy of adsorption by up to 0.02 eV (1.3%), a wider cell (where the site was the same) by 0.02 eV (1.4%), and more held layers by 0.09 eV (6.0%), where the percentages are of those energies' mean size. The film is taken to be this form of the crystal, though it may grow in another, or be amorphous. The clean slab has no moment in rev-vdW-DF2, but r²SCAN+rVV10 has a magnetic state that is 5 meV an atom lower, which isn't used.", "method": "Plane-wave PAW DFT in our DFT code. rev-vdW-DF2 made the structures and vibrations, from starts that learned potentials proposed, and r²SCAN+rVV10, optB88-vdW and RPBE are single points on those structures. optB88-vdW is close kin to rev-vdW-DF2, so their agreement shows little. RPBE has no dispersion, so it binds large fragments too weakly, to the slab and to each other. A star marks what is adsorbed. Energies are electronic, with no zero-point energy unless they say so. PET-MAD ran with D3 dispersion. The slab is Al48Ti36, with its lowest 48 atoms held, in a cell of 1.37 nm² by 27.5 Å, with a dipole correction. Its k-mesh is 2×2 shifted for structures and 3×3 for energies, which are extrapolated from a Gaussian smearing of 0.2 eV. Each energy had a search for lower electronic states. rev-vdW-DF2's also tested for a magnet, and the other methods have spin only where it found one. In a bond or a structure the slab's atoms are marked (s) and the layer's (l), and z is from the slab's highest atom under the layer alone. Atoms count as bonded within 1.22 times the sum of their covalent radii plus 0.1 Å, and hollows of different stacking aren't told apart. Wavenumbers are with the slab held still, so by the reduced mass the stretch of a bond to one of its atoms is too low, by up to about half where that atom is much the lighter. The layer is held still too, so the stretch of a heavy atom's bond to one of its light atoms can be several times too low. The layer serves as the surface. Its atoms stay near their places in the lowest arrangement found in which all touch the slab, and none of the slab's moves by over about 1.8 Å. Each energy is taken against that layer alone. Whatever the equation names is added to the whole layer. Whether such a layer would form, or last at a process's temperature, isn't tested here.", "the_layer_alone_in_rev-vdW-DF2": {"copies_by_their_bonds": {"Al to 4 Al and 1 Ti": 12, "Al to 1 Al": 12}, "contacts_of_bonding_length_between_copies": {"Al–Al": 72}}, "known_errors": ["Against 9 binding energies of H, O and small molecules on Ru, Rh and Ir, derived from measurements, the mean absolute error was 0.33 eV (29% of the mean size) in rev-vdW-DF2, 0.49 (43%) in r²SCAN+rVV10, 0.33 (29%) in optB88-vdW and 0.29 (25%) in RPBE. In rev-vdW-DF2, all of them were too strong. RPBE's error is mostly that of NH₃ and two alkanes, which it binds too weakly or not at all. In rev-vdW-DF2, 7 differences between them of over 0.2 eV (0.61 on average) were 25% off, and 100% had the right sign. So rev-vdW-DF2 missed our pass mark (0.2 eV and 25%, with differences under 50% off and 85% right in sign). Trends between faces are barely tested. No measured case had a halogen, a precursor or a large ligand, or was on Mo or a compound.", "In all 26 whole reactions that were checked against tabulated enthalpies (of metal halides, carbonyls and RuO₄), all four methods put the way from the gaseous precursor to the film too far uphill, by a mean 1.6 to 1.9 eV a molecule (47% to 57% of the mean size). Their spread doesn't show this error, and how it's shared among the steps is unknown.", "That check is of clean faces. Among spectators only two values were checked, water's binding among O on Ru and CO's barrier to burning among O on Rh (with 0.44 of a layer, against the measured 0.5), and the mean absolute error was 0.18 eV (20% of the mean size) in rev-vdW-DF2, 0.33 (37%) in r²SCAN+rVV10, 0.18 (21%) in optB88-vdW and 0.27 (30%) in RPBE. These are too few for a pass.", "A lower arrangement may exist. A fragment that is no step's reactant has seldom had such a start.", "Of 161 random states and tops on covered faces, a search twice as long from another seed found one lower by over 0.1 eV for 29 (18%), by 1.12 eV at most, and only a higher one for 25. It found one for 1 of the 2 that had none.", "In 14 random cases with no spin in the narrower cells, VASP's r²SCAN+rVV10 gave the saddles' heights over their two ends within 0.008 eV of this program's on average (1.0% of their mean size), and 0.04 eV at worst."], "search": "The learned potential PET-MAD relaxed 112 starts, and then 64 changes to the lowest. The starts brought the free molecule down onto the layer, and as that could bond its centre to the surface, 48 more were docked. Another learned potential relaxed the lowest again, with more starts. DFT relaxed 5 of the proposed structures.", "reaction": "AlCl3(g) → AlCl3*", "its_energy_eV": {"covered": {"rev-vdW-DF2": -1.5, "r²SCAN+rVV10": -1.52, "optB88-vdW": -1.58, "RPBE": -0.74, "range": "0.84 eV, 63% of their mean size (0.08 eV without RPBE)", "signs": "agree"}, "clean": {"rev-vdW-DF2": -2.0, "r²SCAN+rVV10": -2.12, "optB88-vdW": -2.0, "RPBE": -1.22}}, "rise_from_the_clean_face_eV": {"rev-vdW-DF2": 0.51, "r²SCAN+rVV10": 0.6, "optB88-vdW": 0.42, "RPBE": 0.49, "range": "0.18 eV, 36% of their mean size (0.18 eV without RPBE)", "signs": "agree"}, "in_rev-vdW-DF2": {"bonded": "Al to 1 Al; Cl to 1 Al (×2)", "bonded_on_the_clean_face": "Al to 4 Al and 1 Ti; Cl to 1 Al (×2)", "bonds_to_the_slab_Å": {"Al1–Al(l)": [2.54], "Cl2–Al(l)": [2.36], "Cl4–Al(l)": [2.54]}, "own_bonds_Å": {"Al1–Cl2": 2.32, "Al1–Cl3": 2.12, "Al1–Cl4": 2.27}, "bader_charge_e": "not given, as its basins were doubtful", "work_function_eV": {"the_layer_alone": 4.44, "with_it": 4.95}, "structure_Å": "Al1 0.00 0.00 5.18; Cl2 -0.16 2.31 5.20; Cl3 -0.92 -0.67 6.97; Cl4 2.23 -0.37 5.36; Al(l) -0.69 -0.63 2.82; Al(l) -0.58 2.51 2.89; Al(l) 3.24 -0.44 3.03"}, "run_times": ["a search for a fragment's layers with the learned potential PET-MAD (114 atoms): 3,559 s on 16 vCPUs (AMD EPYC).", "anneals by molecular dynamics, and relaxations with a learned potential, and not DFT (108 atoms): 106 s on one shared H100.", "relaxations with a learned potential, and not DFT, 2 runs (108 to 112 atoms): 1 to 27 s each on one shared H100.", "rev-vdW-DF2 relaxation of a slab in our DFT code, 7 runs (108 to 112 atoms): 40 to 196 s each on 16 vCPUs (AMD EPYC, Intel Xeon).", "rev-vdW-DF2 single point on a slab in our DFT code, with a search for lower electronic states, 4 runs (108 to 112 atoms): 56 to 735 s each on 16 vCPUs (Intel Xeon).", "a search for a fragment's poses with the learned potential PET-MAD (112 atoms): 856 s on 16 vCPUs (AMD EPYC).", "r²SCAN+rVV10 single point on a slab in our DFT code, with a search for lower electronic states, 2 runs (108 to 112 atoms): 217 to 423 s each on 16 vCPUs (AMD EPYC).", "optB88-vdW single point on a slab in our DFT code, with a search for lower electronic states, 2 runs (108 to 112 atoms): 49 to 52 s each on 16 vCPUs (AMD EPYC).", "RPBE single point on a slab in our DFT code, with a search for lower electronic states, 2 runs (108 to 112 atoms): 63 to 77 s each on 16 vCPUs (Intel Xeon).", "rev-vdW-DF2 force constants of an adsorbate by finite differences in our DFT code (112 atoms): 618 s on 16 vCPUs (AMD EPYC)."]}